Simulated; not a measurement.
{"formula": "K4Ru2H7P4O18", "space_group": "P2_1/c", "property": "Mössbauer parameters", "of": {"nucleus": "99Ru"}, "method": {"name": "r²SCAN", "program": "dft", "known_error": "In our tests its isomer shifts missed 11 measured ones by 0.06 mm/s on average, of a range of 1.9."}, "notes": ["The parameters are for atoms at rest. Velocities are for the γ ray of 89.4 keV. The coupling is eQVzz, for the excited level's tabulated quadrupole moment Q of +231 mb (Stone, IAEA, INDC(NDS)-0833, 2021).", "The hyperfine field rests on the calculated magnetic order, leaves out its orbital and dipolar parts, which can be as large, and isn't given as a value. In our tests on two oxides, with parallel spins, it was 0.9 and 2.9 times the measured one.", "The isomer shift is against Ru metal, from the density at the nucleus by a straight line that is fitted to the measured shifts of 11 sites. Four of those are complex ions, which we calculated in salts of our own choice. We haven't compared this nucleus's calculated couplings with measured ones.", "The gradients are those of the magnetic state, whose order, uneven filling of the orbitals or slight distortion can give a site a gradient or an asymmetry that the structure's symmetry forbids.", "The gradient at Ru depends on how its open d shell is filled, which spin–orbit coupling, left out here, can change. In our tests on four salts of Fe with nearly degenerate d orbitals, the splittings were mostly 1.6 to 3 times too large.", "The remaining notes are on the crystal's structure and ground state.", "r²SCAN can choose the wrong magnetic order, or give one to a crystal that really has none."], "caution": "The crystal's structure or ground state is in some doubt; see the notes after the results.", "values": {"sites": {"Ru": {"isomer_shift_mm_per_s": -0.47, "quadrupole_coupling_mm_per_s": 0.15, "Vzz_1e21_V_per_m2": 1.92, "asymmetry": 0.11, "Vzz_axis": "at 84° to its shortest bond (to O)", "contact_hyperfine_field_T": null}}}, "structure": {"cell": {"a": 9.085, "b": 9.352, "c": 13.566, "beta": 131.17}, "sites": [["K", "4e", 0.1307, 0.1212, 0.2784], ["K", "4e", 0.2884, 0.7298, 0.1548], ["Ru", "4e", 0.392, 0.0329, 0.8923], ["H", "2a", 0, 0, 0], ["H", "4e", 0.0489, 0.095, 0.6296], ["H", "4e", 0.2239, 0.1207, 0.6306], ["H", "4e", 0.4798, 0.1333, 0.5972], ["P", "4e", 0.2518, 0.135, 0.0358], ["P", "4e", 0.3256, 0.7122, 0.9289], ["O", "4e", 0.0796, 0.1134, 0.0321], ["O", "4e", 0.1667, 0.645, 0.9186], ["O", "4e", 0.1796, 0.0623, 0.6676], ["O", "4e", 0.1845, 0.1022, 0.8989], ["O", "4e", 0.2537, 0.6593, 0.3346], ["O", "4e", 0.3165, 0.2097, 0.5756], ["O", "4e", 0.3986, 0.5961, 0.8847], ["O", "4e", 0.4201, 0.0291, 0.1351], ["O", "4e", 0.5, 0.7367, 0.5698]], "relaxed_in": "r²SCAN", "starting_structure": "a calculated one from the Materials Project"}, "ground_state": {"method": "r²SCAN", "program": "dft", "energy_above_hull_meV_per_atom": 10, "magnetic_order": "ferromagnetic", "kind_of_order_is_decided_in_this_method": false}, "notes_on_the_results": {"notes": ["At Ru the calculation gives a contact hyperfine field of −34.0 T, counted as positive along the crystal's net spin moment.", "By Löwdin's projections, Ru's d orbitals hold 6.50 electrons, and dxy + dx²−y² − (dxz + dyz)/2 − dz² is −0.37, with z along the axis of Vzz. These counts move charge from anions to cations, so they compare only between sites with like neighbours, and to about 0.03 electron. A positive imbalance makes Vzz more positive, but uneven p orbitals, which aren't counted, often outweigh it.", "The remaining notes are on the crystal's structure and ground state.", "The magnetic order is undecided, since the lowest states are too close to rank with confidence.", "Without a U, the gap in r²SCAN of a compound with moments on an open d shell can be several times too narrow.", "The ground state leaves out spin–orbit coupling, which is strong on Ru, and can change or remove the moments, and with them the order and any gap."]}, "run_times": {"this_property": ["r²SCAN single point with electric field gradients (70 atoms, 54 k-points, spin-polarised): 1.8 min on 16 vCPUs (AMD EPYC).", "r²SCAN single point (70 atoms, 54 k-points, spin-polarised): 2.6 min on 16 vCPUs (AMD EPYC).", "Together these used 71 vCPU-minutes."]}}